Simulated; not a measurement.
{"formula": "KCoScF6", "space_group": "P312", "property": "band gap", "method": {"name": "HSE06, without phonons or spin–orbit coupling", "program": "dft", "known_error": "In our tests on 44 magnetic insulators of 3d metals, HSE06 missed the measured gap, mostly an edge of absorption, by 0.7 eV on average, and was usually too wide."}, "notes": ["Excitations within a partly filled d shell can absorb light far below this gap.", "The remaining notes are on the crystal's structure and ground state.", "r²SCAN+U can choose the wrong magnetic order, or give one to a crystal that really has none."], "caution": "The crystal's structure or ground state is in some doubt; see the notes after the results.", "values": {"band_gap_eV": 5.22, "gap_type": "direct", "valence_top_at": "M", "conduction_bottom_at": "M", "least_direct_gap_eV": 5.22, "sizes_of_the_largest_moments_within_atomic_spheres_μB": {"Co": 2.66}}, "structure": {"cell": {"a": 5.454, "c": 5.619}, "sites": [["K", "1a", 0, 0, 0], ["Co", "1d", "1/3", "2/3", 0.5], ["Sc", "1f", "2/3", "1/3", 0.5], ["F", "6l", 0.3735, 0.0039, 0.6938]], "relaxed_in": "r²SCAN+U (U = 2.3 eV on Co)", "starting_structure": "a calculated one from the Alexandria database"}, "ground_state": {"method": "r²SCAN+U", "program": "dft", "energy_above_hull_meV_per_atom": 44, "band_gap_eV": 4.09, "magnetic_order": "ferromagnetic", "kind_of_order_is_decided_in_this_method": false}, "notes_on_the_results": {"notes": ["Both edges belong to the minority spin.", "The conduction bands are as low at K, to within 0.01 eV.", "The remaining notes are on the crystal's structure and ground state.", "The magnetic order is undecided, since the lowest states are too close to rank with confidence."]}, "run_times": {"this_property": ["HSE06 single point with band energies (9 atoms, 4×4×4 k-mesh, bands at 1 k-point, spin-polarised): 29 s on 16 vCPUs (Intel Xeon)."]}}